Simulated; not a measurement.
{"formula": "ZnBeS2", "space_group": "R3m", "property": "Bader charges", "method": {"name": "r²SCAN, with Bader's analysis of the density", "program": "our DFT code", "known_error": "In our tests on over 100 crystals, our DFT code's and VASP's mean charges of an element differed by 0.01 e in the median, and by about 0.3 e at most, in perchlorates, where our DFT code's match a calculation with all the electrons."}, "notes": ["Sites are numbered by element in the order of the structure's list, and are given only where an element's atoms differ by 0.05 e or more.", "A Bader charge is not an oxidation state: in a salt it's usually smaller, and in an alloy it also counts how the atoms share the space.", "Our own script averages the atoms' charges, and gives any maximum of the density on a bond between two like atoms of a non-metal or metalloid to those atoms.", "The remaining notes are on the crystal's structure and ground state.", "The gap in r²SCAN is typically 20 to 30% too narrow, by our tests."], "values": {"mean_charges_e": {"Zn": 0.95, "Be": 1.68, "S": -1.31}, "charges_of_unlike_sites_e": {"S1": -1.47, "S2": -1.15}, "mean_basin_volumes_Å3": {"Zn": 12.4, "Be": 2.2, "S": 26.7}}, "structure": {"cell": {"a": 3.629, "c": 17.867}, "sites": [["Zn", "3a", 0, 0, 0], ["Be", "3a", 0, 0, 0.4994], ["S", "3a", 0, 0, 0.1297], ["S", "3a", 0, 0, 0.6162]], "relaxed_in": "r²SCAN", "starting_structure": "a calculated one from the Materials Project"}, "ground_state": {"method": "r²SCAN", "program": "our DFT code", "energy_above_hull_meV_per_atom": 51, "magnetic_order": "none"}, "run_times": {"this_property": ["Our DFT code, r²SCAN single point with Bader charges (4 atoms, 500 k-points): 6 s on 4 vCPUs (AMD EPYC)."]}}